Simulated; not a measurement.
{"formula": "Ag2SnSeS2", "space_group": "Cmc2_1", "property": "electronic permittivity and Born charges", "method": {"name": "HSE06 perturbation theory, with the ions held, on the structure from r²SCAN+rVV10", "program": "dft", "known_error": "In our tests of HSE06 on 19 crystals without moments, the electronic permittivity was typically 2% from the measured one, and at worst 35% too low."}, "notes": ["The structure's stability wasn't tested in HSE06.", "The values leave out spin–orbit coupling.", "The remaining notes are on the crystal's structure and ground state.", "r²SCAN+rVV10 puts Cu's and Ag's filled d levels too high, so such a compound's gap is typically 0.6 to 1.1 eV too narrow, and can close."], "caution": "Some of these results are doubtful; see the notes after them.", "structure": {"cell": {"a": 12.282, "b": 7.174, "c": 6.843}, "sites": [["Ag", "8b", 0.1741, 0.1448, 0], ["Sn", "4a", 0, 0.3286, 0.4623], ["Se", "4a", 0, 0.3274, 0.845], ["S", "8b", 0.164, 0.1797, 0.3644]], "relaxed_in": "r²SCAN+rVV10", "starting_structure": "a calculated one from the Alexandria database"}, "values": {"electronic_permittivity": null, "refractive_index": null, "principal_refractive_indices": null, "birefringence": null, "reflectance_below_the_gap": null, "electronic_polarisability_Å3_per_formula_unit": null, "electronic_permittivity_tensor": null, "born_charges_e": null}, "ground_state": {"method": "r²SCAN+rVV10", "program": "dft", "energy_above_hull_meV_per_atom": 40, "magnetic_order": "none"}, "notes_on_the_results": {"notes": ["The numbers that follow are only as calculated, and are too unsure to count as results. The response to a field didn't converge with the k-points of our usual mesh, and no finer one was run.", "Electronic permittivity ε∞, with the ions held: 6.32 along a, 6.61 along b and 7.41 along c, with a mean of 6.78. Well below the gap and above the vibrations, the mean gives a refractive index of 2.604, and the birefringence is 0.208.", "Born charges in e, as means over directions: Ag +1.15, Sn +3.11 (principal values +2.89, +2.95 and +3.47), Se −1.80 (principal values −3.11, −1.44 and −0.86), S −1.80 (principal values −2.38, −1.57 and −1.47).", "Where the gap without exact exchange is narrow or closed, as it is here, HSE06's electronic permittivity can be far off."]}, "run_times": {"this_property": ["HSE06 single point (12 atoms, 36 k-points): 1.8 min on 16 vCPUs (AMD EPYC).", "HSE06 DFPT permittivity and Born charges with their ground state (12 atoms, 36 k-points): 15 min on 16 vCPUs (AMD EPYC).", "Together these used 4.4 vCPU-hours."]}}